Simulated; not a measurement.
{"subject": "Diffusion of N along the Σ19 (331)[1-10] symmetric tilt boundary of Cu (fcc)", "series": ["Solutes and the host's own atoms diffusing along the Σ19 (331)[1-10] symmetric tilt boundary of Cu (fcc), in which the moving element changes", "Diffusion of N along grain boundaries of Cu (fcc), in which the boundary changes", "Diffusion of N along the Σ19 (331)[1-10] symmetric tilt boundary of metals, in which the host changes"], "method": "Plane-wave PAW r²SCAN, at a cutoff of 510 eV, with no spin–orbit coupling, zero-point energy, tunnelling or entropy. The periodic cell has 224 sites and one defect, 10.1 Å from its images. Its size is fixed, as are the atoms at its second boundary, 11.7 Å away. The perfect crystal's cell has 108 sites, and meshes that are about as dense. A learned potential proposed the defect's forms and the hops between them, some of several atoms at once, within about 4.5 Å of the boundary. An optimiser of ours then relaxed on r²SCAN's forces the forms that might be lowest, and the forms and saddles of the lowest routes, aiming at 0.03 eV/Å, on 4 k-points and with a Gaussian smearing of 0.25 eV. Those runs had no spin. Hops in which atoms pass from site to site in a ring round the cell were left out. Each relaxed hop was traced from end to end, in steps that move no atom by more than about 1 Å, so a short one may have no points but its ends and its top. No frequencies were calculated. Each energy is a single point on 24 k-points, with a search for lower electronic states, extrapolated from a smearing of 0.15 eV. There the program solves a few k-points and interpolates to the rest, and the search's trials take a coarser mesh. The other methods are such single points on r²SCAN's deciding structures, on 24 k-points, scaled to their own volume of Cu: PBEsol (480 eV, lengths × 0.9964) and RPBE (480 eV, lengths × 1.0269). Lengths, charges and moments are r²SCAN's. A route is a chain of hops that carries N on without end, at least partly along the named direction, and its migration barrier is its highest point over that defect's lowest form. Each activation energy counts from the lowest state in its own cell, so where the boundary binds the mover it can have a higher one than the crystal and still carry more. An activation energy adds the cost of forming that defect from the lowest state of N in the same cell, with the host's atoms taken from or given to the perfect crystal. N was made to travel only as an interstitial.", "known_errors": "In random cases without a gap, a second search, twice as hard and on another potential, changed the easiest direction's value by 0.03 eV on average (2% of the mean value), and by over 0.1 eV in 4 of 32, and the other direction's by 0.02 eV on average (1% of the mean value), and by over 0.1 eV in 3 of 32. In tests, mostly of metals' grain boundaries, a new search in a cell of about twice the area changed the easiest direction's value by 0.15 eV on average (8% of the mean value), and by over 0.1 eV in 7 of 12, and the other direction's by 0.13 eV on average (6% of the mean value), and by over 0.1 eV in 3 of 11. One ordered boundary or interface at 0 K isn't a real one, which is more disordered and has many routes.", "lab_check": "This sort missed its lab check, of activation energies in metals. Differences between guests in one metal were off by 0.41 eV, or 148% of their measured size. Differences between metals' self-diffusion were off by 0.50 eV, or 54% of their measured size. Most guests' measurements are of the triple product, which includes segregation, and were compared with the route's top over the guest in the perfect crystal. The median of three of our higher-energy boundaries stood for a polycrystal. Each was taken in its easiest direction, though a real polycrystal needs the harder ones too.", "clean_boundary": {"method": "r²SCAN", "crystal": "fcc", "sigma": 19, "disorientation_deg": 26.53, "energy_J_m2": 0.893, "excess_volume_A": 0.22, "work_of_separation_J_m2": 2.73, "roomiest_hole_radius_A": 2.01, "roomiest_hole_radius_in_the_bulk_A": 1.79, "repeat_in_coincidence_cells": 2, "found_by": "A search of 4,883 trials on interatomic potentials, ranked by the learned PET-MAD, varied the grains' slide, the boundary's number of atoms and its repeat, at the crystal's composition. r²SCAN relaxed the lowest candidates, and this is the lowest of those that ended soundly, or the simplest that ties with it. Another form lies within 3% of its energy."}, "in_the_perfect_crystal": [{"defect": "N on a site", "searched": {"PET-MAD": {"starts": 5, "forms": 1}, "r²SCAN": {"forms": 1}}, "forms": [{"form": "A", "N": {"neighbours_A": {"Cu": [1.88, 1.89, 1.89, 1.89, 1.98]}, "next_atom_beyond_those_A": 3.03, "Voronoi_volume_A3": 9.6, "from_the_nearest_Cu_site_A": 1.63, "Bader_charge_e": -1.16}, "over_the_lowest_form_eV": {"r²SCAN": 0.0}}], "lowest_form_over_the_lowest_state_of_N_here_eV": {"r²SCAN": 0.8, "PBEsol": 0.87, "RPBE": 0.69}}, {"defect": "N as an interstitial", "searched": {"PET-MAD": {"starts": 23, "forms": 2, "paths": 8}, "r²SCAN": {"forms": 2, "paths": 1, "further_tops_looked_at": 3}}, "forms": [{"form": "A", "N": {"neighbours_A": {"Cu": [1.91, 1.91, 1.91, 1.91, 1.91, 1.92]}, "next_atom_beyond_those_A": 3.14, "Voronoi_volume_A3": 7.0, "Bader_charge_e": -1.26}, "over_the_lowest_form_eV": {"r²SCAN": 0.0}}, {"form": "B", "N": {"neighbours_A": {"Cu": [1.81, 1.81, 1.81, 1.82]}, "next_atom_beyond_those_A": 2.98, "Voronoi_volume_A3": 8.7, "Bader_charge_e": -1.09}, "over_the_lowest_form_eV": {"r²SCAN": 1.08}}], "lowest_form_over_the_lowest_state_of_N_here_eV": {"r²SCAN": 0.0, "PBEsol": 0.0, "RPBE": 0.0}, "main_hops": [{"hop": 1, "between_forms": ["A", "B"], "atoms_that_move_A": [["N", 1.55]], "N_at_the_top": {"neighbours_A": {"Cu": [1.81, 1.81, 1.81, 1.82]}, "next_atom_beyond_those_A": 2.98, "Voronoi_volume_A3": 8.7, "Bader_charge_e": -1.09}, "top": "Its higher end, as no barrier was found between the two.", "top_over_its_two_ends_eV": {"r²SCAN": [1.08, 0.0]}, "top_over_the_lowest_form_eV": {"r²SCAN": 1.08}}], "lowest_route_in_any_direction": {"hops_in_a_repeat": 2, "repeat_A": 2.53, "highest_hop": 1, "migration_barrier_eV": {"r²SCAN": 1.08, "PBEsol": 1.08, "RPBE": 0.86}}}], "at_the_boundary": [{"defect": "N on a site", "searched": {"PET-MAD": {"starts": 27, "forms": 11}, "r²SCAN": {"forms": 3}}, "forms": [{"form": "A", "N": {"height_A": 0.12, "neighbours_A": {"Cu": [2.01, 2.02, 2.02, 2.09, 2.1, 2.11, 2.11]}, "next_atom_beyond_those_A": 3.18, "Voronoi_volume_A3": 8.6, "from_the_nearest_Cu_site_A": 1.92, "Bader_charge_e": -1.22}, "over_the_lowest_form_eV": {"r²SCAN": 0.0}}], "lowest_form_over_the_lowest_state_of_N_here_eV": {"r²SCAN": 0.47, "PBEsol": 0.56, "RPBE": 0.4}}, {"defect": "N as an interstitial", "searched": {"PET-MAD": {"starts": 85, "forms": 20, "paths": 96}, "r²SCAN": {"forms": 7, "paths": 6, "further_tops_looked_at": 10}}, "forms": [{"form": "A", "N": {"height_A": 0.17, "neighbours_A": {"Cu": [2.04, 2.06, 2.06, 2.1, 2.11, 2.16, 2.3, 2.31]}, "next_atom_beyond_those_A": 3.18, "Voronoi_volume_A3": 8.4, "Bader_charge_e": -1.2}, "over_the_lowest_form_eV": {"r²SCAN": 0.0}}, {"form": "B", "N": {"height_A": 0.61, "neighbours_A": {"Cu": [1.92, 1.92, 1.93, 1.93, 1.94, 1.97]}, "next_atom_beyond_those_A": 3.14, "Voronoi_volume_A3": 7.4, "Bader_charge_e": -1.23}, "over_the_lowest_form_eV": {"r²SCAN": 0.27}}, {"form": "C", "N": {"height_A": 2.08, "neighbours_A": {"Cu": [1.89, 1.9, 1.91, 1.91, 1.94, 1.96]}, "next_atom_beyond_those_A": 3.11, "Voronoi_volume_A3": 7.1, "Bader_charge_e": -1.26}, "over_the_lowest_form_eV": {"r²SCAN": 0.46}}, {"form": "D", "N": {"height_A": 1.2, "neighbours_A": {"Cu": [1.87, 1.9, 1.91, 1.91, 2.0, 2.01]}, "next_atom_beyond_those_A": 3.06, "Voronoi_volume_A3": 7.3, "Bader_charge_e": -1.23}, "over_the_lowest_form_eV": {"r²SCAN": 0.66}}, {"form": "E", "N": {"height_A": 1.56, "neighbours_A": {"Cu": [1.89, 1.9, 1.9, 1.99, 2.0]}, "next_atom_beyond_those_A": 2.74, "Voronoi_volume_A3": 8.4, "Bader_charge_e": -1.15}, "host_atoms_well_off_their_sites": 1, "over_the_lowest_form_eV": {"r²SCAN": 0.69}}, {"form": "F", "N": {"height_A": 2.47, "neighbours_A": {"Cu": [1.94, 1.96, 1.97, 1.98, 2.01]}, "next_atom_beyond_those_A": 2.62, "Voronoi_volume_A3": 8.6, "Bader_charge_e": -1.16}, "host_atoms_well_off_their_sites": 1, "over_the_lowest_form_eV": {"r²SCAN": 0.89}}], "lowest_form_over_the_lowest_state_of_N_here_eV": {"r²SCAN": 0.0, "PBEsol": 0.0, "RPBE": 0.0}, "main_hops": [{"hop": 1, "between_forms": ["A", "A"], "atoms_that_move_A": [["N", 2.53]], "N_at_the_top": {"height_A": 0.03, "neighbours_A": {"Cu": [1.91, 1.95, 1.97, 1.99, 2.15]}, "next_atom_beyond_those_A": 2.37, "Voronoi_volume_A3": 9.0, "Bader_charge_e": -1.15}, "top_over_its_two_ends_eV": {"r²SCAN": [0.23, 0.23]}, "top_over_the_lowest_form_eV": {"r²SCAN": 0.23}}, {"hop": 2, "between_forms": ["C", "E"], "atoms_that_move_A": [["N", 1.64]], "N_at_the_top": {"height_A": 1.73, "neighbours_A": {"Cu": [1.87, 1.88, 1.93, 2.02]}, "next_atom_beyond_those_A": 2.33, "Voronoi_volume_A3": 8.4, "Bader_charge_e": -1.16}, "top_over_its_two_ends_eV": {"r²SCAN": [0.46, 0.24]}, "top_over_the_lowest_form_eV": {"r²SCAN": 0.93}}, {"hop": 3, "between_forms": ["D", "B"], "atoms_that_move_A": [["N", 1.97]], "N_at_the_top": {"height_A": 0.03, "neighbours_A": {"Cu": [1.88, 1.89, 1.91, 1.98, 2.19]}, "next_atom_beyond_those_A": 2.57, "Voronoi_volume_A3": 8.8, "Bader_charge_e": -1.14}, "top_over_its_two_ends_eV": {"r²SCAN": [0.46, 0.85]}, "top_over_the_lowest_form_eV": {"r²SCAN": 1.12}}, {"hop": 4, "between_forms": ["F", "C"], "atoms_that_move_A": [["N", 1.99], ["Cu", 1.1]], "N_at_the_top": {"height_A": 2.36, "neighbours_A": {"Cu": [1.9, 1.9, 1.95, 2.12, 2.17]}, "next_atom_beyond_those_A": 2.42, "Voronoi_volume_A3": 8.9, "Bader_charge_e": -1.13}, "top_over_its_two_ends_eV": {"r²SCAN": [0.28, 0.7]}, "top_over_the_lowest_form_eV": {"r²SCAN": 1.17}}, {"hop": 5, "between_forms": ["D", "F"], "atoms_that_move_A": [["N", 2.11], ["Cu", 1.17]], "N_at_the_top": {"height_A": 1.85, "neighbours_A": {"Cu": [1.87, 1.87, 2.0, 2.09, 2.14, 2.43]}, "next_atom_beyond_those_A": 2.83, "Voronoi_volume_A3": 9.0, "Bader_charge_e": -1.14}, "top_over_its_two_ends_eV": {"r²SCAN": [0.59, 0.36]}, "top_over_the_lowest_form_eV": {"r²SCAN": 1.25}}], "lowest_route_along_[1-10]": {"hops_in_a_repeat": 1, "repeat_A": {"[1-10]": 2.53, "[11-6]": 0.0}, "highest_hop": 1, "migration_barrier_eV": {"r²SCAN": 0.23, "PBEsol": 0.23, "RPBE": 0.16}}, "lowest_route_along_[11-6]": {"hops_in_a_repeat": 10, "repeat_A": {"[1-10]": 5.06, "[11-6]": 11.02}, "highest_hop": 5, "migration_barrier_eV": {"r²SCAN": 1.25, "PBEsol": 1.28, "RPBE": 1.02}}}], "result": {"in the perfect crystal": {"carried_in_r²SCAN_by": "N as an interstitial", "activation_energy_eV": {"r²SCAN": 1.08, "PBEsol": 1.08, "RPBE": 0.86}}, "along [1-10]": {"carried_in_r²SCAN_by": "N as an interstitial", "activation_energy_eV": {"r²SCAN": 0.23, "PBEsol": 0.23, "RPBE": 0.16}}, "along [11-6]": {"carried_in_r²SCAN_by": "N as an interstitial", "activation_energy_eV": {"r²SCAN": 1.25, "PBEsol": 1.28, "RPBE": 1.02}}, "segregation_energy_eV_negative_if_bound": {"r²SCAN": -0.7, "PBEsol": -0.74, "RPBE": -0.48}, "easiest_top_over_the_lowest_state_in_the_perfect_crystal_eV": {"r²SCAN": -0.47, "PBEsol": -0.51, "RPBE": -0.32}, "easiest_direction_less_the_perfect_crystal_eV": {"r²SCAN": -0.85, "PBEsol": -0.85, "RPBE": -0.7}, "agreement": "The methods agree on the sign. In r²SCAN, PBEsol and RPBE the activation energy is lower along the boundary. They span 0.15 eV, or 18% of the largest.", "with_the_segregation_energy_counted": {"about": "That difference plus the segregation energy is the change in the activation energy of the flux of N, while it's dilute and in equilibrium with the perfect crystal. A strongly bound one soon fills its sites, and then gains less.", "easiest_direction_less_the_perfect_crystal_eV": {"r²SCAN": -1.55, "PBEsol": -1.59, "RPBE": -1.18}, "agreement": "The methods agree on the sign. In r²SCAN, PBEsol and RPBE that flux has a lower activation energy along the boundary. They span 0.41 eV, or 26% of the largest."}, "log10_rates": {"about": "The common logarithm of (kT/h) exp(−E/kT), per second, with that activation energy as E. The prefactor is assumed, and entropies and correlation are left out, so it may be off by a few powers of ten.", "at_100_C": {"easiest direction": {"r²SCAN": 9.8, "PBEsol": 9.8, "RPBE": 10.7, "spread": 0.9}, "perfect crystal": {"r²SCAN": -1.7, "PBEsol": -1.7, "RPBE": 1.3, "spread": 3.0}}, "at_400_C": {"easiest direction": {"r²SCAN": 11.4, "PBEsol": 11.4, "RPBE": 11.9, "spread": 0.5}, "perfect crystal": {"r²SCAN": 5.1, "PBEsol": 5.1, "RPBE": 6.7, "spread": 1.6}}}}, "structures": {"of": "N as an interstitial, at the boundary, relaxed in r²SCAN", "cell_A": [[10.1135, 0.0, 0.0], [5.0567, 11.0209, 0.0], [0.0, 0.0, 23.4153]], "boundary_at_z_A": 11.71, "symbols": "Cu Cu Cu Cu Cu Cu Cu Cu Cu Cu Cu Cu Cu Cu Cu Cu Cu Cu Cu Cu Cu Cu Cu Cu Cu Cu Cu Cu Cu Cu Cu Cu Cu Cu Cu Cu Cu Cu Cu Cu Cu Cu Cu Cu Cu Cu Cu Cu Cu Cu Cu Cu Cu Cu Cu Cu Cu Cu Cu Cu Cu Cu Cu Cu Cu Cu Cu Cu Cu Cu Cu Cu Cu Cu Cu Cu Cu Cu Cu Cu Cu Cu Cu Cu Cu Cu Cu Cu Cu Cu Cu Cu Cu Cu Cu Cu Cu Cu Cu Cu Cu Cu Cu Cu Cu Cu Cu Cu Cu Cu Cu Cu Cu Cu Cu Cu Cu Cu Cu Cu Cu Cu Cu Cu Cu Cu Cu Cu Cu Cu Cu Cu Cu Cu Cu Cu Cu Cu Cu Cu Cu Cu Cu Cu Cu Cu Cu Cu Cu Cu Cu Cu Cu Cu Cu Cu Cu Cu Cu Cu Cu Cu Cu Cu Cu Cu Cu Cu Cu Cu Cu Cu Cu Cu Cu Cu Cu Cu Cu Cu Cu Cu Cu Cu Cu Cu Cu Cu Cu Cu Cu Cu Cu Cu Cu Cu Cu Cu Cu Cu Cu Cu Cu Cu Cu Cu Cu Cu Cu Cu Cu Cu Cu Cu Cu Cu Cu Cu Cu Cu Cu Cu Cu Cu N", "lowest_form_A": [[1.26, 10.59, 0.04], [1.26, 7.37, 0.92], [0.0, 1.46, 1.1], [1.26, 3.48, 1.74], [0.0, 9.27, 1.76], [0.0, 3.76, 21.65], [1.26, 8.99, 21.68], [0.0, 6.97, 22.31], [1.26, 1.86, 22.49], [1.26, 5.08, 23.37], [3.79, 10.59, 0.04], [3.79, 7.37, 0.92], [2.53, 1.46, 1.1], [3.79, 3.48, 1.74], [2.53, 9.27, 1.76], [2.53, 3.76, 21.65], [3.79, 8.99, 21.68], [2.53, 6.97, 22.31], [3.79, 1.86, 22.49], [3.79, 5.08, 23.37], [6.32, 10.59, 0.04], [6.32, 7.37, 0.92], [5.06, 1.46, 1.1], [6.32, 3.48, 1.74], [5.06, 9.27, 1.76], [5.06, 3.76, 21.65], [6.32, 8.99, 21.68], [5.06, 6.97, 22.31], [6.32, 1.86, 22.49], [6.32, 5.08, 23.37], [8.85, 10.59, 0.04], [8.85, 7.37, 0.92], [7.58, 1.46, 1.1], [8.85, 3.48, 1.74], [7.58, 9.27, 1.76], [7.58, 3.76, 21.65], [8.85, 8.99, 21.68], [7.58, 6.97, 22.31], [8.85, 1.86, 22.49], [8.85, 5.08, 23.37], [-0.0, 5.63, 2.31], [1.26, 0.13, 2.71], [1.26, 7.7, 3.34], [-0.0, 2.15, 3.48], [1.26, 4.24, 4.11], [-0.0, 9.69, 4.28], [0.0, 6.26, 4.92], [1.26, 0.69, 5.14], [-0.0, 2.76, 5.84], [1.26, 8.26, 5.85], [1.26, 4.82, 6.56], [-0.0, 10.26, 6.79], [0.0, 6.83, 7.42], [1.27, 1.26, 7.57], [-0.0, 3.35, 8.2], [1.26, 8.82, 8.37], [1.26, 5.37, 9.0], [-0.0, 10.89, 9.39], [-0.0, 7.25, 9.95], [1.29, 2.01, 9.93], [-0.0, 4.04, 10.6], [1.26, 9.16, 10.78], [1.26, 5.93, 11.66], [1.29, 0.44, 11.77], [1.29, 3.64, 12.65], [0.0, 9.55, 12.81], [1.27, 7.53, 13.44], [0.0, 1.75, 13.55], [0.0, 5.39, 14.02], [1.26, 10.87, 14.43], [1.27, 3.32, 15.07], [0.0, 8.85, 15.19], [1.26, 6.76, 15.82], [0.0, 1.32, 16.0], [0.0, 4.76, 16.64], [1.26, 10.32, 16.86], [0.0, 8.26, 17.56], [1.26, 2.75, 17.57], [1.27, 6.2, 18.27], [0.0, 0.74, 18.5], [0.0, 4.18, 19.14], [1.26, 9.75, 19.3], [0.0, 7.66, 19.93], [1.26, 2.19, 20.08], [1.26, 5.64, 20.7], [0.0, 0.12, 21.1], [2.53, 5.63, 2.31], [3.79, 0.13, 2.72], [3.79, 7.7, 3.34], [2.53, 2.16, 3.48], [3.79, 4.24, 4.11], [2.53, 9.69, 4.28], [2.53, 6.26, 4.92], [3.79, 0.69, 5.14], [2.53, 2.75, 5.85], [3.79, 8.26, 5.85], [3.79, 4.81, 6.56], [2.52, 10.26, 6.78], [2.52, 6.83, 7.42], [3.79, 1.26, 7.59], [2.53, 3.35, 8.22], [3.79, 8.81, 8.36], [3.8, 5.38, 8.98], [2.52, 10.89, 9.38], [2.53, 7.26, 9.95], [3.8, 2.02, 9.97], [2.55, 4.06, 10.6], [3.79, 9.18, 10.78], [3.79, 5.94, 11.67], [3.8, 0.43, 11.75], [3.8, 3.65, 12.64], [2.54, 9.56, 12.8], [3.79, 7.53, 13.45], [2.57, 1.74, 13.53], [2.52, 5.37, 14.01], [3.79, 10.87, 14.44], [3.8, 3.32, 15.06], [2.53, 8.85, 15.19], [3.79, 6.76, 15.83], [2.53, 1.31, 16.01], [2.53, 4.76, 16.64], [3.79, 10.31, 16.86], [2.53, 8.26, 17.57], [3.79, 2.75, 17.57], [3.8, 6.2, 18.27], [2.53, 0.74, 18.5], [2.53, 4.18, 19.14], [3.79, 9.75, 19.3], [2.53, 7.66, 19.93], [3.79, 2.19, 20.08], [3.79, 5.64, 20.7], [2.53, 0.12, 21.1], [5.06, 5.63, 2.31], [6.32, 0.13, 2.72], [6.32, 7.7, 3.34], [5.06, 2.15, 3.48], [6.32, 4.24, 4.11], [5.06, 9.69, 4.28], [5.06, 6.26, 4.92], [6.32, 0.69, 5.14], [5.06, 2.75, 5.85], [6.32, 8.26, 5.85], [6.32, 4.81, 6.56], [5.06, 10.26, 6.77], [5.06, 6.83, 7.42], [6.32, 1.26, 7.59], [5.06, 3.36, 8.22], [6.32, 8.81, 8.36], [6.32, 5.38, 8.98], [5.06, 10.85, 9.3], [5.06, 7.26, 9.95], [6.31, 2.02, 9.97], [5.05, 4.05, 10.6], [6.32, 9.18, 10.78], [6.32, 5.94, 11.67], [6.32, 0.43, 11.75], [6.32, 3.65, 12.64], [5.06, 9.55, 12.81], [6.32, 7.53, 13.45], [5.06, 1.74, 13.48], [5.06, 5.39, 14.03], [6.33, 10.87, 14.44], [6.32, 3.32, 15.06], [5.06, 8.85, 15.2], [6.33, 6.76, 15.82], [5.06, 1.32, 16.0], [5.06, 4.76, 16.64], [6.32, 10.32, 16.86], [5.06, 8.25, 17.56], [6.32, 2.75, 17.57], [6.32, 6.2, 18.27], [5.06, 0.74, 18.5], [5.06, 4.18, 19.14], [6.32, 9.75, 19.3], [5.06, 7.66, 19.93], [6.32, 2.19, 20.08], [6.32, 5.64, 20.7], [5.06, 0.12, 21.11], [7.58, 5.63, 2.31], [8.85, 0.13, 2.71], [8.85, 7.7, 3.34], [7.58, 2.15, 3.48], [8.85, 4.25, 4.11], [7.58, 9.69, 4.28], [7.58, 6.26, 4.92], [8.85, 0.69, 5.14], [7.58, 2.76, 5.85], [8.85, 8.26, 5.85], [8.85, 4.82, 6.56], [7.59, 10.26, 6.78], [7.59, 6.83, 7.42], [8.84, 1.26, 7.56], [7.58, 3.35, 8.22], [8.85, 8.82, 8.37], [8.85, 5.37, 8.99], [7.59, 10.88, 9.38], [7.58, 7.26, 9.95], [8.82, 2.01, 9.93], [7.56, 4.06, 10.6], [8.85, 9.16, 10.78], [8.85, 5.93, 11.66], [8.83, 0.44, 11.77], [8.83, 3.64, 12.64], [7.58, 9.56, 12.8], [8.85, 7.53, 13.44], [7.55, 1.74, 13.53], [7.59, 5.37, 14.01], [8.86, 10.87, 14.44], [8.85, 3.32, 15.07], [7.59, 8.85, 15.19], [8.85, 6.76, 15.82], [7.59, 1.31, 16.01], [7.58, 4.76, 16.64], [8.85, 10.32, 16.86], [7.59, 8.26, 17.56], [8.85, 2.75, 17.57], [8.85, 6.2, 18.27], [7.59, 0.74, 18.5], [7.58, 4.18, 19.14], [8.85, 9.75, 19.3], [7.58, 7.67, 19.93], [8.85, 2.19, 20.08], [8.85, 5.64, 20.7], [7.59, 0.12, 21.1], [-0.01, 2.09, 11.54]], "top_of_the_easiest_route_A": [[1.26, 10.59, 0.04], [1.26, 7.37, 0.92], [0.0, 1.46, 1.1], [1.26, 3.48, 1.74], [0.0, 9.27, 1.76], [0.0, 3.76, 21.65], [1.26, 8.99, 21.68], [0.0, 6.97, 22.31], [1.26, 1.86, 22.49], [1.26, 5.08, 23.37], [3.79, 10.59, 0.04], [3.79, 7.37, 0.92], [2.53, 1.46, 1.1], [3.79, 3.48, 1.74], [2.53, 9.27, 1.76], [2.53, 3.76, 21.65], [3.79, 8.99, 21.68], [2.53, 6.97, 22.31], [3.79, 1.86, 22.49], [3.79, 5.08, 23.37], [6.32, 10.59, 0.04], [6.32, 7.37, 0.92], [5.06, 1.46, 1.1], [6.32, 3.48, 1.74], [5.06, 9.27, 1.76], [5.06, 3.76, 21.65], [6.32, 8.99, 21.68], [5.06, 6.97, 22.31], [6.32, 1.86, 22.49], [6.32, 5.08, 23.37], [8.85, 10.59, 0.04], [8.85, 7.37, 0.92], [7.58, 1.46, 1.1], [8.85, 3.48, 1.74], [7.58, 9.27, 1.76], [7.58, 3.76, 21.65], [8.85, 8.99, 21.68], [7.58, 6.97, 22.31], [8.85, 1.86, 22.49], [8.85, 5.08, 23.37], [0.0, 5.62, 2.31], [1.26, 0.12, 2.71], [1.27, 7.69, 3.34], [0.0, 2.15, 3.48], [1.27, 4.23, 4.11], [0.0, 9.68, 4.28], [0.0, 6.24, 4.92], [1.27, 0.67, 5.12], [0.01, 2.74, 5.84], [1.27, 8.24, 5.85], [1.27, 4.79, 6.56], [0.01, 10.25, 6.78], [0.01, 6.79, 7.42], [1.27, 1.23, 7.55], [0.01, 3.32, 8.22], [1.28, 8.81, 8.35], [1.27, 5.32, 9.02], [0.01, 10.85, 9.39], [0.01, 7.24, 9.9], [1.31, 1.94, 9.86], [0.01, 3.92, 10.67], [1.26, 9.11, 10.79], [1.28, 6.0, 11.62], [1.24, 0.36, 11.7], [1.32, 3.86, 12.77], [-0.01, 9.54, 12.81], [1.25, 7.53, 13.46], [-0.04, 1.8, 13.41], [-0.02, 5.45, 14.11], [1.25, 10.91, 14.4], [1.25, 3.33, 15.11], [-0.02, 8.89, 15.19], [1.25, 6.82, 15.87], [-0.02, 1.34, 15.96], [-0.01, 4.78, 16.66], [1.25, 10.34, 16.85], [-0.01, 8.29, 17.58], [1.25, 2.75, 17.57], [1.26, 6.22, 18.29], [-0.01, 0.76, 18.49], [-0.01, 4.19, 19.14], [1.26, 9.77, 19.3], [-0.0, 7.68, 19.94], [1.26, 2.19, 20.08], [1.26, 5.64, 20.7], [-0.0, 0.12, 21.1], [2.53, 5.62, 2.31], [3.79, 0.12, 2.72], [3.8, 7.68, 3.34], [2.53, 2.15, 3.48], [3.8, 4.23, 4.11], [2.53, 9.68, 4.28], [2.53, 6.24, 4.92], [3.8, 0.67, 5.14], [2.54, 2.74, 5.84], [3.8, 8.23, 5.84], [3.8, 4.79, 6.56], [2.54, 10.24, 6.77], [2.53, 6.79, 7.42], [3.8, 1.23, 7.58], [2.55, 3.32, 8.22], [3.8, 8.79, 8.35], [3.8, 5.33, 8.99], [2.53, 10.84, 9.38], [2.54, 7.23, 9.9], [3.84, 1.98, 9.94], [2.57, 4.01, 10.64], [3.79, 9.11, 10.78], [3.81, 5.97, 11.65], [3.8, 0.38, 11.73], [3.84, 3.76, 12.7], [2.51, 9.54, 12.82], [3.78, 7.54, 13.46], [2.53, 1.8, 13.41], [2.54, 5.45, 14.12], [3.78, 10.92, 14.39], [3.77, 3.33, 15.07], [2.52, 8.89, 15.2], [3.79, 6.82, 15.86], [2.52, 1.34, 15.97], [2.52, 4.78, 16.66], [3.78, 10.34, 16.84], [2.52, 8.29, 17.58], [3.78, 2.76, 17.56], [3.79, 6.22, 18.29], [2.52, 0.76, 18.49], [2.52, 4.19, 19.14], [3.79, 9.77, 19.3], [2.52, 7.68, 19.94], [3.79, 2.19, 20.08], [3.79, 5.64, 20.7], [2.52, 0.12, 21.1], [5.06, 5.62, 2.31], [6.32, 0.12, 2.72], [6.32, 7.68, 3.34], [5.06, 2.15, 3.48], [6.33, 4.23, 4.12], [5.06, 9.67, 4.28], [5.06, 6.24, 4.91], [6.33, 0.68, 5.14], [5.06, 2.73, 5.85], [6.33, 8.23, 5.85], [6.33, 4.79, 6.56], [5.07, 10.23, 6.76], [5.07, 6.79, 7.42], [6.33, 1.23, 7.58], [5.08, 3.33, 8.22], [6.33, 8.79, 8.35], [6.34, 5.34, 8.99], [5.05, 10.82, 9.34], [5.07, 7.22, 9.91], [6.34, 1.98, 9.97], [5.07, 4.02, 10.62], [6.32, 9.11, 10.78], [6.35, 5.96, 11.65], [6.29, 0.4, 11.75], [6.32, 3.73, 12.68], [5.04, 9.55, 12.8], [6.3, 7.54, 13.45], [5.04, 1.78, 13.44], [5.06, 5.44, 14.09], [6.31, 10.92, 14.39], [6.31, 3.33, 15.06], [5.05, 8.9, 15.19], [6.31, 6.82, 15.86], [5.05, 1.33, 15.98], [5.04, 4.78, 16.64], [6.31, 10.35, 16.84], [5.05, 8.3, 17.57], [6.31, 2.76, 17.56], [6.31, 6.22, 18.28], [5.05, 0.76, 18.49], [5.05, 4.19, 19.13], [6.31, 9.77, 19.3], [5.05, 7.68, 19.94], [6.32, 2.19, 20.08], [6.32, 5.64, 20.7], [5.05, 0.12, 21.11], [7.59, 5.62, 2.31], [8.85, 0.12, 2.71], [8.85, 7.69, 3.34], [7.59, 2.15, 3.48], [8.85, 4.23, 4.11], [7.59, 9.67, 4.28], [7.59, 6.24, 4.92], [8.86, 0.67, 5.13], [7.59, 2.73, 5.85], [8.86, 8.24, 5.85], [8.86, 4.79, 6.57], [7.6, 10.24, 6.77], [7.61, 6.79, 7.42], [8.86, 1.23, 7.56], [7.59, 3.32, 8.22], [8.86, 8.8, 8.35], [8.88, 5.31, 9.03], [7.6, 10.83, 9.36], [7.6, 7.23, 9.9], [8.82, 1.95, 9.9], [7.59, 4.0, 10.63], [8.85, 9.11, 10.79], [8.88, 5.95, 11.63], [8.77, 0.37, 11.72], [8.79, 3.79, 12.72], [7.57, 9.55, 12.8], [8.82, 7.53, 13.44], [7.56, 1.78, 13.44], [7.57, 5.44, 14.09], [8.83, 10.92, 14.39], [8.84, 3.32, 15.08], [7.57, 8.89, 15.18], [8.83, 6.82, 15.86], [7.57, 1.33, 15.98], [7.57, 4.78, 16.65], [8.84, 10.35, 16.84], [7.58, 8.3, 17.57], [8.84, 2.76, 17.57], [8.84, 6.22, 18.29], [7.58, 0.76, 18.49], [7.58, 4.19, 19.13], [8.84, 9.77, 19.3], [7.58, 7.68, 19.94], [8.85, 2.19, 20.08], [8.85, 5.64, 20.7], [7.58, 0.12, 21.1], [0.92, 2.3, 11.74]]}, "run_times": ["search for forms and paths on the learned potential PET-MAD, 13 runs (108 to 225 atoms): 2 to 478 s each on 8 vCPUs (AMD EPYC, AMD EPYC 9755, Intel Xeon).", "search for forms and paths on the learned potential PET-MAD (225 atoms): 3,773 s on 16 vCPUs (AMD EPYC 9755).", "force constants on the learned potential PET-MAD, from which DFT's optimiser starts, 8 runs (224 to 225 atoms): 83 to 351 s each on 8 vCPUs (AMD EPYC 9755).", "r²SCAN relaxations of forms, paths and saddles in the DFT code, 10 runs (224 to 225 atoms): 20 to 147 s each on one H100.", "r²SCAN single point, with a search for lower electronic states, in the DFT code, 16 runs (108 to 225 atoms): 39 to 87 s each on one H100.", "PBEsol stresses of the perfect crystal, for its lattice, in the DFT code (1 atoms): 4 s on 16 vCPUs (AMD EPYC).", "PBEsol single point, with a search for lower electronic states, in the DFT code, 9 runs (108 to 225 atoms): 23 to 45 s each on one H100.", "RPBE stresses of the perfect crystal, for its lattice, in the DFT code (1 atoms): 5 s on 16 vCPUs (AMD EPYC).", "RPBE single point, with a search for lower electronic states, in the DFT code, 9 runs (108 to 225 atoms): 25 to 46 s each on one H100.", "r²SCAN single point, with a search for lower electronic states, in the DFT code (224 atoms): 884 s on 32 vCPUs (AMD EPYC).", "r²SCAN relaxations of forms, paths and saddles in the DFT code, 5 runs (108 to 109 atoms): 190 to 2,265 s each on 8 vCPUs (AMD EPYC 9755).", "r²SCAN single point, with a search for lower electronic states, in the DFT code (108 atoms): 481 s on 16 vCPUs (AMD EPYC)."]}